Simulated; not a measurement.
{"formula": "ScPd2Zn2", "space_group": "C2/m", "property": "surface energy and work function", "of": {"face": "(1 1 0)", "terminations": ["Zn, with Pd at 0.50 Å beneath it as cut", "Sc, with Zn at 0.95 Å beneath it as cut"]}, "method": {"name": "r²SCAN on a slab", "program": "dft", "known_error": "In our r²SCAN tests, work functions were 0.2 eV too low on average and up to 0.7 (37 faces of 16 crystals), and five elements' mean surface energies within 21% of measurement; compounds' are untested."}, "notes": ["The surface stress is rough: in our test on one face of a metal, it went from 0.8 to 1.9 N/m with the mesh and the thickness.", "The cut breaks 19.3 Sc–Zn (3.01 to 3.08 Å), 14.4 Sc–Pd (2.73 to 2.76 Å), 9.6 Pd–Zn (2.69 Å) and 4.8 Zn–Zn (2.63 Å) bonds per nm², for the two new faces together.", "The slab's two sides differ, so its energy and stress are their means, and any pair of numbers is in the order of the terminations.", "The slab is bare and stoichiometric. A learned potential (PET-OMat) chose its cut and starting positions, from which r²SCAN relaxed it, with its middle held. A reconstruction may have been missed, and no other thickness was tried."], "structure": {"cell": {"a": 7.696, "b": 4.505, "c": 4.912, "beta": 111.54}, "sites": [["Sc", "2a", 0, 0, 0], ["Pd", "4i", 0.3807, 0, 0.204], ["Zn", "4i", 0.2483, 0, 0.6372]], "relaxed_in": "r²SCAN", "starting_structure": "a calculated one from the Alexandria database", "slab": {"atoms": 20, "thickness_A": 15.3, "surface_cell": {"a": 4.46, "b": 4.91, "gamma": 71.5}}}, "values": {"mean_surface_energy_J_per_m2": 1.47, "work_function_eV": [4.12, 2.84], "mean_tensile_surface_stress_averaged_over_directions_N_per_m": 1.2, "outer_atoms_move_out_from_slab_middle_A": [{"Zn": -0.14}, {"Sc": -0.19}]}, "ground_state": {"method": "r²SCAN", "program": "dft", "energy_above_hull_meV_per_atom": 34, "magnetic_order": "none"}, "notes_on_the_results": {"notes": ["Another cut of this face gives 1.55 J/m²."]}, "run_times": {"this_property": ["The learned potential PET-OMat, first guess at the structure, which DFT may not use (5 atoms): 13 s on 4 vCPUs (AMD EPYC).", "The learned potential PET-OMat, screening and relaxations of candidate slabs, 4 runs (at most 112 atoms): from 32 s (1 face) to 2.4 min (13 faces) on 16 vCPUs (AMD EPYC), summing to 4.2 min.", "r²SCAN relaxation in a fixed cell, 5 runs (cell with vacuum): from 33 s (15 atoms, 81 k-points, 6 steps) to 2.2 min (40 atoms, 32 k-points, 4 steps) on 16 vCPUs (Intel Xeon), summing to 7.8 min.", "r²SCAN single point, 10 runs: from 17 s (5 atoms, 2,535 k-points) to 4.0 min (40 atoms, 77 k-points, cell with vacuum) on 16 vCPUs, summing to 11 min.", "Together these used 6.2 vCPU-hours.", "These runs were for 5 cuts of its faces together."]}}